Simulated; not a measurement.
{"formula": "Cs2Mg(SCN)4·2H2O", "space_group": "C2/c", "property": "refractive index and optical absorption", "method": {"name": "r²SCAN+rVV10 by independent particles, moved to HSE06's gap, without excitons, local fields, phonons or spin–orbit coupling", "program": "dft", "known_error": "In our tests on 54 crystals with direct gaps over 1.2 eV, it missed the refractive index measured below the gap by 3% on average, while Abbe numbers were about a quarter too high, and absorption near the edge was often only half the measured."}, "notes": ["Local fields, which are strong in a molecule or a molecular ion, would lower the index most along its bonds, and can halve the birefringence, though they hardly changed a carbonate's.", "Coordinates of k are in the reciprocal axes of the conventional cell.", "The remaining notes are on the crystal's structure and ground state.", "The gap in r²SCAN+rVV10 is typically 20 to 30% too narrow, by our tests."], "structure": {"cell": {"a": 15.512, "b": 11.355, "c": 11.187, "beta": 133.22}, "sites": [["Cs", "8f", 0.1472, 0.3679, 0.1597], ["Mg", "4a", 0, 0, 0], ["C", "8f", 0.0973, 0.2413, 0.4668], ["C", "8f", 0.2422, 0.1211, 0.117], ["O", "8f", 0.1078, 0.0525, 0.7471], ["N", "8f", 0.0553, 0.1512, 0.4578], ["N", "8f", 0.1484, 0.0911, 0.0616], ["H", "8f", 0.108, 0.1349, 0.772], ["H", "8f", 0.1119, 0.0067, 0.8238], ["S", "8f", 0.1267, 0.3417, 0.8045], ["S", "8f", 0.1523, 0.3674, 0.4817]], "relaxed_in": "r²SCAN+rVV10", "starting_structure": "a calculated one from the Materials Cloud three-dimensional crystals database, as copied in the data set Massive Atomic Diversity"}, "values": {"refractive_index_at_long_wavelengths": 1.81, "electronic_permittivity": 3.28, "refractive_index_at_589_nm": 1.85, "refractive_index_at_589_nm_by_polarisation": {"at 23° from c": 1.64, "along b": 1.92, "at 20° from a": 1.99}, "birefringence_at_long_wavelengths": 0.314, "birefringence_at_589_nm": 0.351, "abbe_number": 27, "onset_of_direct_absorption_at_1_per_μm_eV": 5.15, "onset_above_band_gap_eV": 0.04, "onset_of_direct_absorption_at_10_per_μm_eV": 5.55, "direct_absorption_at_589_nm_per_μm": 0, "efficiency_of_an_ideal_solar_cell_0.5_μm_thick_by_direct_absorption_percent": 0.0}, "ground_state": {"method": "r²SCAN+rVV10", "program": "dft", "energy_above_hull_meV_per_atom": 99, "magnetic_order": "none"}, "notes_on_the_results": {"notes": ["Every transition is moved up by 0.81 eV, which makes the least direct gap 5.12 eV, as in HSE06. That is also its band gap, to within 0.02 eV.", "The transition across r²SCAN+rVV10's least direct gap, at the zone-boundary point k = (0.5, 0.5, −0.5), is weak: its Kane energy 2|p|²/m is 0.16 eV, as a mean over polarisations. That is summed over the 2 transitions within about 0.03 eV of the lowest. The first transition at that point whose mean Kane energy is 1 eV or more lies 0.52 eV higher.", "Some polarisation reaches 1 per μm at 5.13 eV, and at 5.39 eV all of them do, a spread of 0.26 eV. The first polarisation lies at 14° from a and the last at 29° from c, 90° apart.", "Up to 12 eV, the mean ε₂, smoothed, has a peak of 7.9 at 6.4 eV.", "The onsets share the error of HSE06's gap. In our tests on crystals other than halides to which it gave 4 to 6 eV, HSE06 missed 14 measured band gaps by 0.4 eV on average, nearly always too narrow, and 28 edges of absorption by as much, either way."]}, "run_times": {"this_property": ["HSE06 single point with band energies (42 atoms, 2×2×2 k-mesh, bands at 1 k-point): 26 s on 32 vCPUs (AMD EPYC).", "r²SCAN+rVV10 single point with independent-particle optics, 2 runs (42 atoms, 3×3×3 k-mesh): 35 s (1 k-point for the optics, 79 empty bands) and 8.4 min (144 empty bands) on 16 vCPUs (AMD EPYC).", "Together these used 2.6 vCPU-hours."]}}